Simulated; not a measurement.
{"formula": "Ag9In2Sn", "space_group": "P4/mmm", "property": "Mössbauer parameters", "of": {"nucleus": "119Sn"}, "method": {"name": "r²SCAN", "program": "dft", "known_error": "In our tests its isomer shifts missed 27 measured ones by 0.12 mm/s on average, and its splittings were typically a quarter off, and too large for tin(II)."}, "notes": ["The parameters are for atoms at rest. Velocities are for the γ ray of 23.87 keV. The splitting has the sign of eQVzz, for the excited level's tabulated quadrupole moment Q of −132 mb (Stone, IAEA, INDC(NDS)-0833, 2021).", "The isomer shift is against CaSnO₃ or SnO₂, from the density at the nucleus by a straight line that is fitted to the measured shifts of 27 sites. How well it ranks similar crystals hasn't been tested.", "Spin–orbit coupling is left out, which can move the gradients at and beside In and Sn. In our tests it moved some heavy elements' by next to nothing, and Bi's in Bi₂Se₃ by over half.", "The remaining notes are on the crystal's structure and ground state.", "r²SCAN puts grey tin, the reference for Sn, about 0.1 eV per atom too far below white tin, the metal (against the real difference in Mehl et al., arXiv:2010.07168). So a metal's formation energy can be about 0.1 eV too high for each Sn atom, as our fit to measured intermetallics also finds, with a wide scatter. That changes its energy above the hull only where elemental Sn is a competing phase."], "caution": "Some of these results are doubtful; see the notes after them.", "structure": {"cell": {"a": 4.19, "c": 12.651}, "sites": [["Ag", "1a", 0, 0, 0], ["Ag", "2e", 0, 0.5, 0.5], ["Ag", "2g", 0, 0, 0.334], ["Ag", "4i", 0, 0.5, 0.1687], ["In", "2h", 0.5, 0.5, 0.3341], ["Sn", "1c", 0.5, 0.5, 0]], "relaxed_in": "r²SCAN", "starting_structure": "a calculated one from the Alexandria database"}, "values": {"sites": {"Sn": {"isomer_shift_mm_per_s": 2.11, "quadrupole_splitting_mm_per_s": -0.12}}}, "ground_state": {"method": "r²SCAN", "program": "dft", "energy_above_hull_meV_per_atom": 26, "magnetic_order": "none"}, "notes_on_the_results": {"notes": ["At Sn, a coarser mesh of k-points changes the quadrupole splitting by 0.04 mm/s.", "So its gradient, in 10²¹ V/m², isn't given as a value: Vzz = +1.45 along c and η = 0.", "By Löwdin's projections, Sn's valence shell holds 1.67 s and 3.21 p electrons, of which the p orbital along the axis of Vzz holds 1.06 electrons, and the two across it 1.07 each on average. These counts move charge from anions to cations, so they compare only between sites with like neighbours, and to about 0.03 electron. In our tests an imbalance of under 0.2 electron followed the gradient poorly. In a few test crystals an s electron was worth about +3.6 mm/s of shift, and a p electron −0.4."]}, "run_times": {"this_property": ["r²SCAN single point with electric field gradients (12 atoms, 864 k-points): 14 s on 16 vCPUs (Intel Xeon).", "r²SCAN single point with electric field gradients (12 atoms, 392 k-points): 34 s on 4 vCPUs (Intel Xeon).", "r²SCAN single point (12 atoms, 392 k-points): 45 s on 4 vCPUs (Intel Xeon).", "Together these used 9.0 vCPU-minutes."]}}